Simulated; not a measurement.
{"formula": "CaZn3Sn4O12", "space_group": "Im-3", "property": "band gap under pressure", "method": {"name": "r²SCAN, from cells of slightly less and more volume with the shape and atoms relaxed, at 0 K", "program": "dft", "known_error": "In our tests of r²SCAN on nine mostly stiff crystals without moments, the gap's dE/d ln V was on average 1.0 eV from the measured one and its dE/dP 7 meV per GPa, though a soft crystal's error per GPa can be many times that."}, "notes": ["The slopes leave out spin–orbit coupling, which can change them.", "The remaining notes are on the crystal's structure and ground state.", "The gap of an oxide of Zn, Cd, In or tetravalent Sn in r²SCAN is often half the real one."], "values": {"gap_slope_with_pressure_meV_per_GPa": 38.6, "gap_slope_with_log_volume_eV": -7.52, "least_direct_gap_slope_with_log_volume_eV": -7.49, "hydrostatic_bulk_modulus_GPa": 195}, "structure": {"cell": {"a": 7.718}, "sites": [["Ca", "2a", 0, 0, 0], ["Zn", "6b", 0, 0.5, 0.5], ["Sn", "8c", 0.25, 0.25, 0.25], ["O", "24g", 0, 0.1765, 0.3051]], "relaxed_in": "r²SCAN", "starting_structure": "a calculated one from the Open Quantum Materials Database"}, "ground_state": {"method": "r²SCAN", "program": "dft", "energy_above_hull_meV_per_atom": 73, "band_gap_eV": 2.02, "band_gap_with_spin_orbit_eV": 2.02, "magnetic_order": "none"}, "notes_on_the_results": {"notes": ["With 2% less and more volume (steps of 0.02 in ln V), and the shape and atoms relaxed, the pressure changes by +4.08 and −3.72 GPa, which is a bulk modulus of 195 GPa.", "The r²SCAN gap changes by +151 meV when squeezed and by −150 meV when stretched, so dE/d ln V is −7.52 eV and dE/dP is 38.6 meV per GPa.", "The least direct gap changes by +151 meV when squeezed and by −149 meV when stretched, so its dE/d ln V is −7.49 eV and its dE/dP is 38.4 meV per GPa."]}, "run_times": {"this_property": ["r²SCAN relaxation in a fixed cell, 3 runs (20 atoms, 6×6×6 k-mesh): from 6 s (1 step) to 14 s (3 steps) on 16 vCPUs (AMD EPYC), summing to 29 s.", "r²SCAN single point with band energies, 3 runs (20 atoms, 4×4×4 k-mesh): from 14 s (bands at 25 k-points) to 15 s (bands at 26 k-points) on 4 vCPUs (Intel Xeon), summing to 43 s.", "Together these used 11 vCPU-minutes."]}}